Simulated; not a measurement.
{"formula": "TaNbTe4", "space_group": "P1", "property": "Bader charges", "method": {"name": "r²SCAN+rVV10, with Bader's analysis of the density", "program": "our DFT code", "known_error": "In our tests on over 100 crystals, our DFT code's and VASP's mean charges of an element differed by 0.01 e in the median, and by about 0.3 e at most, in perchlorates, where our DFT code's match a calculation with all the electrons."}, "notes": ["Sites are numbered by element in the order of the structure's list, and are given only where an element's atoms differ by 0.05 e or more.", "A Bader charge is not an oxidation state: in a salt it's usually smaller, and in an alloy it also counts how the atoms share the space.", "Our own script averages the atoms' charges, and gives any maximum of the density on a bond between two like atoms of a non-metal or metalloid to those atoms.", "Electrons between the atoms, as in an electride, count as an atom's unless the density has a maximum there.", "The values leave out spin–orbit coupling."], "structure": {"cell": {"a": 7.328, "b": 7.638, "c": 9.877, "alpha": 110.62, "beta": 100.69, "gamma": 103.89}, "sites": [["Ta", "1a", 0, 0, 0], ["Ta", "1a", 0.1743, 0.9867, 0.7089], ["Ta", "1a", 0.6735, 0.9867, 0.7088], ["Nb", "1a", 0.3486, 0.9736, 0.4204], ["Nb", "1a", 0.4995, 0.9997, 0.9983], ["Nb", "1a", 0.8484, 0.9736, 0.4205], ["Te", "1a", 0.0229, 0.6892, 0.4034], ["Te", "1a", 0.1314, 0.1971, 0.3284], ["Te", "1a", 0.2164, 0.7772, 0.0901], ["Te", "1a", 0.3241, 0.2835, 0.016], ["Te", "1a", 0.3564, 0.7043, 0.7211], ["Te", "1a", 0.4917, 0.2694, 0.6976], ["Te", "1a", 0.5232, 0.689, 0.4033], ["Te", "1a", 0.6314, 0.1967, 0.3285], ["Te", "1a", 0.7172, 0.7774, 0.0902], ["Te", "1a", 0.8257, 0.2835, 0.0159], ["Te", "1a", 0.8571, 0.7054, 0.7233], ["Te", "1a", 0.9917, 0.2692, 0.6973]], "relaxed_in": "r²SCAN+rVV10", "starting_structure": "a calculated one from the Materials Project"}, "values": {"mean_charges_e": {"Ta": 1.16, "Nb": 1.19, "Te": -0.59}, "charges_of_unlike_sites_e": {"Ta1": 1.28, "Ta2": 1.1, "Ta3": 1.1, "Te1": -0.59, "Te2": -0.54, "Te3": -0.54, "Te4": -0.6, "Te5": -0.62, "Te6": -0.62, "Te7": -0.59, "Te8": -0.53, "Te9": -0.54, "Te10": -0.6, "Te11": -0.64, "Te12": -0.62}, "mean_basin_volumes_Å3": {"Ta": 16.1, "Nb": 15.3, "Te": 32.1}}, "ground_state": {"method": "r²SCAN+rVV10", "program": "our DFT code", "energy_above_hull_meV_per_atom": 8, "magnetic_order": "none"}, "run_times": {"this_property": ["Our DFT code, r²SCAN+rVV10 single point with Bader charges (18 atoms, 210 k-points): 1.9 min on 16 vCPUs (AMD EPYC)."]}}